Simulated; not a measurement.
{"formula": "Sr2(VO)3(SeO3)5", "space_group": "Pnma", "property": "the gap and the moments in a hybrid functional", "method": {"name": "a hybrid functional, starting from the crystal as relaxed in r²SCAN+U (U = 1 eV on V)", "program": "dft", "settings": {"hybrid": "r2SCANh"}, "run_in": "r²SCANh", "as_run": ["The DFT code calculated the crystal as relaxed in r²SCAN+U, with no atom moved and in its magnetic order, in r²SCANh, which has 10% exact exchange at every range, with the rest of exchange and correlation from r²SCAN."], "in_general": "Bands and any moments are made self-consistent in the hybrid from the ground state's magnetic order, with atoms held and without spin–orbit coupling. The less a crystal screens, the more exact exchange it needs. In our tests against 125 nonmagnetic solids' measured gaps, HSE06 was mostly nearer where PBE0 gave under 5 eV, which averaged 0.5 too wide. PBE0 was nearer above. Beyond 6.5 eV both fell short. The DFT code gives the levels and the moments, and our own scripts find the band edges among them."}, "notes": ["The DFT code calculated the crystal as relaxed in r²SCAN+U, with no atom moved and in its magnetic order, in r²SCANh, which has 10% exact exchange at every range, with the rest of exchange and correlation from r²SCAN."], "values": {"band_gap_by_r²SCANh_in_eV": 3.24}, "structure": {"cell": {"a": 16.825, "b": 10.676, "c": 9.076}, "sites": [["Sr", "4c", 0.1906, 0.25, 0.1056], ["Sr", "4c", 0.2811, 0.25, 0.6421], ["V", "4c", 0.4781, 0.25, 0.5213], ["V", "8d", 0.1591, 0.5072, 0.4666], ["Se", "4c", 0.0615, 0.25, 0.5993], ["Se", "8d", 0.0476, 0.0193, 0.1816], ["Se", "8d", 0.1844, 0.5205, 0.8189], ["O", "4c", 0.0418, 0.25, 0.7785], ["O", "4c", 0.432, 0.25, 0.366], ["O", "8d", 0.0598, 0.1151, 0.0296], ["O", "8d", 0.086, 0.6028, 0.4551], ["O", "8d", 0.0913, 0.6151, 0.1174], ["O", "8d", 0.1231, 0.0855, 0.2795], ["O", "8d", 0.1311, 0.13, 0.5996], ["O", "8d", 0.2164, 0.5667, 0.646], ["O", "8d", 0.2395, 0.62, 0.9191], ["O", "8d", 0.248, 0.1052, 0.8581]], "relaxed_in": "r²SCAN+U (U = 1 eV on V)", "starting_structure": "a measured one from the Crystallography Open Database"}, "notes_on_the_results": {"notes": ["Band gap (r²SCANh): 3.24 eV, direct, at Γ. The valence bands are as high at the zone-boundary point k = (0, 0, 0.5), to within 0.01 eV. The conduction bands are as low at the zone-boundary point k = (0, 0.5, 0), to within 0.01 eV. r²SCAN+U's own gap is 2.42 eV, and direct. Here k is in the reciprocal axes of the conventional cell.", "Moments in r²SCANh: V1 0.73 (0.72 before), V2 0.72 (0.71 before) μB, with a net moment of 0.00 μB per formula unit."]}, "run_times": {"this_calculation": ["r²SCANh single point with band energies (112 atoms, 4 k-points, bands at 2 k-points, spin-polarised): 6.0 min on 32 vCPUs (AMD EPYC)."]}}